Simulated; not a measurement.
{"formula": "Na2WO4", "space_group": "Fd-3m", "property": "the electronic and static permittivities, Born charges and optical vibrations at Γ", "method": {"name": "the dielectric response, starting from the crystal as relaxed in r²SCANh", "program": "our DFT code", "run_in": "r²SCANh", "as_run": ["Our DFT code calculated the response to a field and the vibrations at Γ by perturbation theory in r²SCANh, for the relaxed crystal. The force constants come from a coarser k-mesh than usual, and are corrected by the change that r²SCAN shows between the two."], "by_quantity": ["birefringence: r²SCANh, of the electrons alone, at long wavelengths; in size", "refractive index: r²SCANh, of the electrons alone, at long wavelengths"], "in_general": "Perturbation theory gives the electronic permittivity and, except in most magnets, the Born charges. Where it can't take the ground state's functional, another stands in. Harmonic vibrations give the ions' part. Against measurements, r²SCAN's electronic permittivity was typically 5% off (HSE06's 2%), at worst 31% high or 66% low, and the top frequency 3%. Across 120 crystals, r²SCAN's static permittivity was typically 4% off below 20, and 21% above. Our DFT code gives the electrons' response and force constants. A repeat uses VASP. Our own scripts take slopes where runs give only forces or Berry phases, impose symmetry and sum rules, find the modes, and apply Gonze and Lee's formulas."}, "notes": ["Our DFT code calculated the response to a field and the vibrations at Γ by perturbation theory in r²SCANh, for the relaxed crystal. The force constants come from a coarser k-mesh than usual, and are corrected by the change that r²SCAN shows between the two."], "values": {"electronic_permittivity": 2.68, "static_permittivity": 5.6, "refractive_index": 1.636, "birefringence": 0, "lowest_optical_vibration_at_Γ_in_cm⁻¹": 96, "highest_vibration_at_Γ_without_the_longitudinal_shift_in_cm⁻¹": 959, "highest_vibration_at_Γ_with_the_longitudinal_shift_in_cm⁻¹": 959}, "structure": {"origin_choice": 2, "cell": {"a": 9.073}, "sites": [["Na", "16c", 0, 0, 0], ["W", "8b", 0.375, 0.375, 0.375], ["O", "32e", 0.2619, 0.2619, 0.2619]], "relaxed_in": "r²SCANh", "starting_structure": "a measured one from the Crystallography Open Database"}, "notes_on_the_results": {"notes": ["Electronic permittivity ε∞, with the ions held: 2.68. Well below the gap and above the vibrations, the mean gives a refractive index of 1.636.", "Born charges in e, as means over directions: Na +1.22 (principal values +0.79, +1.44 and +1.44), W +3.44, O −1.47 (principal values −2.58, −0.91 and −0.91).", "Static permittivity, with the ions free and the cell held: 5.62. Of the 2.94 that the ions add to the mean, 1.04 comes from the vibration at 230 cm⁻¹ (kinetic energy 95% Na), 0.72 from that at 170 cm⁻¹ (81% Na and 15% W) and 0.71 from that at 303 cm⁻¹ (84% O). The polar vibrations' mean frequency, weighted by what each adds and taken over inverse squares, is 236 cm⁻¹.", "Optical vibrations at Γ, without the longitudinal shift, in cm⁻¹: 96 (×3), 132 (×3), 170* (×3), 176 (×3), 207 (×2), 230* (×3), 245 (×3), 286, 303* (×3), 320 (×2), 386 (×3), 392 (×2), 828 (×3), 844* (×3), 954, 959. Those marked * are infrared-active. The lowest one's kinetic energy is 82% W and 18% O, and the highest one's 100% O. With the field that a long polar wave brings, the polar vibrations reach 919 cm⁻¹ at most, so the highest frequency is still the 959 of one that isn't polar."]}, "run_times": {"this_calculation": ["Our DFT code, r²SCANh DFPT Γ-point phonons with their ground state (14 atoms, 3×3×3 k-mesh): 1.9 min on 16 vCPUs (AMD EPYC).", "Our DFT code, r²SCAN DFPT Γ-point phonons with their ground state (14 atoms, 3×3×3 k-mesh): 67 s on 4 vCPUs (Intel Xeon).", "Our DFT code, r²SCAN DFPT Γ-point phonons with their ground state (14 atoms, 4×4×4 k-mesh): 29 s on 16 vCPUs (AMD EPYC).", "Our DFT code, r²SCANh single point (14 atoms, 16 k-points): 8 s on 16 vCPUs (AMD EPYC).", "Our DFT code, r²SCANh DFPT permittivity and Born charges with their ground state (14 atoms, 16 k-points): 22 s on 16 vCPUs (AMD EPYC).", "Together these used 50 vCPU-minutes."]}}